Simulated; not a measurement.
{"fragment": "N2H4", "formula": "H4N2", "covered_by": "CH2CHCH2*, 3 in the cell, or 2.7 a nm²", "face": "Mo(110)", "about": "Part of a network of reactions for the thermal atomic layer deposition of Mo on itself. The slab was cut from the crystal at rev-vdW-DF2's lattice (a = 3.149 Å), and is 6.7 Å thick, with its lowest 50% of atoms held. In rev-vdW-DF2's tests of this slab with Cl, CO and an adatom, a finer k-mesh than the energies' moved an energy of adsorption by up to 0.03 eV (1.5%), a wider cell (where the site was the same) by 0.02 eV (0.8%), and more held layers by 0.02 eV (0.9%), where the percentages are of those energies' mean size. ", "method": "Plane-wave PAW DFT in our DFT code. rev-vdW-DF2 made the structures and vibrations, from starts that learned potentials proposed, and r²SCAN+rVV10, optB88-vdW and RPBE are single points on those structures. optB88-vdW is close kin to rev-vdW-DF2, so their agreement shows little. RPBE has no dispersion, so it binds large fragments too weakly, to the slab and to each other. A star marks what is adsorbed. Energies are electronic, with no zero-point energy unless they say so. PET-MAD ran with D3 dispersion. The slab is Mo64, with its lowest 32 atoms held, in a cell of 1.12 nm² by 25 Å, with a dipole correction. Its k-mesh is 2×2 shifted for structures and 3×3 for energies, which are extrapolated from a Gaussian smearing of 0.2 eV. Each energy had a search for lower electronic states. rev-vdW-DF2's also tested for a magnet, and the other methods have spin only where it found one. In a bond or a structure the slab's atoms are marked (s) and the layer's (l), and z is from the slab's highest atom under the layer alone. Atoms count as bonded within 1.22 times the sum of their covalent radii plus 0.1 Å, and hollows of different stacking aren't told apart. Wavenumbers are with the slab held still, so by the reduced mass the stretch of a bond to one of its atoms is too low, by up to about half where that atom is much the lighter. The layer is held still too, so the stretch of a heavy atom's bond to one of its light atoms can be several times too low. The layer's copies are spectators, and whatever the equation names is added to them. Every structure has that same count, which stay whole on the slab but are arranged anew, and its energy is taken against the layer alone, as its own search arranged it, which needn't be the lowest way. What is added can squeeze the spectators into the rest of a small cell, which can cost more than on a wide face at this coverage. Only a metal atom that is added, bare or in a complex, may bond to spectators, and not if one of its ligands is their like. Any other bond to one counts as another species, and so as another step. Whether such a layer would form, or last at a process's temperature, isn't tested here.", "the_layer_alone_in_rev-vdW-DF2": {"copies_by_their_bonds": {"C to 1 Mo; C to 2 Mo; C to 3 Mo; H to 1 Mo (×2)": 2, "C to 1 Mo; C to 3 Mo (×2); H to 1 Mo (×2)": 1}}, "known_errors": ["Against 9 binding energies of H, O and small molecules on Ru, Rh and Ir, derived from measurements, the mean absolute error was 0.33 eV (29% of the mean size) in rev-vdW-DF2, 0.49 (43%) in r²SCAN+rVV10, 0.33 (29%) in optB88-vdW and 0.29 (25%) in RPBE. In rev-vdW-DF2, all of them were too strong. RPBE's error is mostly that of NH₃ and two alkanes, which it binds too weakly or not at all. In rev-vdW-DF2, 7 differences between them of over 0.2 eV (0.61 on average) were 25% off, and 100% had the right sign. So rev-vdW-DF2 missed our pass mark (0.2 eV and 25%, with differences under 50% off and 85% right in sign). Trends between faces are barely tested. No measured case had a halogen, a precursor or a large ligand, or was on Mo or a compound.", "That check is of clean faces. Among spectators only two values were checked, water's binding among O on Ru and CO's barrier to burning among O on Rh (with 0.44 of a layer, against the measured 0.5), and the mean absolute error was 0.18 eV (20% of the mean size) in rev-vdW-DF2, 0.33 (37%) in r²SCAN+rVV10, 0.18 (21%) in optB88-vdW and 0.27 (30%) in RPBE. These are too few for a pass.", "A lower arrangement may exist. A fragment that is no step's reactant has seldom had such a start.", "Of 161 random states and tops on covered faces, a search twice as long from another seed found one lower by over 0.1 eV for 29 (18%), by 1.12 eV at most, and only a higher one for 25. It found one for 1 of the 2 that had none.", "In 14 random cases with no spin in the narrower cells, VASP's r²SCAN+rVV10 gave the saddles' heights over their two ends within 0.008 eV of this program's on average (1.0% of their mean size), and 0.04 eV at worst."], "search": "The learned potential PET-MAD relaxed 72 starts, and then 32 changes to the lowest. Another learned potential relaxed the lowest again. DFT relaxed 5 of the proposed structures.", "reaction": "N2H4(g) → N2H4*", "its_energy_eV": {"covered": {"rev-vdW-DF2": -1.1, "r²SCAN+rVV10": -1.17, "optB88-vdW": -1.13, "RPBE": -0.18, "range": "0.99 eV, 111% of their mean size (0.07 eV without RPBE)", "signs": "agree"}, "clean": {"rev-vdW-DF2": -1.73, "r²SCAN+rVV10": -1.88, "optB88-vdW": -1.71, "RPBE": -0.91}}, "rise_from_the_clean_face_eV": {"rev-vdW-DF2": 0.64, "r²SCAN+rVV10": 0.7, "optB88-vdW": 0.58, "RPBE": 0.73, "range": "0.15 eV, 23% of their mean size (0.12 eV without RPBE)", "signs": "agree"}, "in_rev-vdW-DF2": {"bonded": "N to 1 Mo (×2)", "bonded_on_the_clean_face": "N to 1 Mo (×2)", "bonds_to_the_slab_Å": {"N1–Mo(s)": [2.29], "N4–Mo(s)": [2.35]}, "own_bonds_Å": {"N1–H2": 1.03, "N1–H3": 1.03, "N1–N4": 1.46, "N4–H5": 1.03, "N4–H6": 1.04}, "bader_charge_e": 0.0, "bader_charges_e": {"N1": -0.72, "H2": 0.38, "H3": 0.36, "N4": -0.73, "H5": 0.35, "H6": 0.37}, "work_function_eV": {"the_layer_alone": 3.64, "with_it": 2.98}, "wavenumbers_cm-1": "131 158 179 272 336 414 467 888 1009 1036 1154 1322 1502 1551 3126 3262 3274 3362", "to_the_nearest_spectators_Å": ["H5–H(l) 2.13", "H2–H(l) 2.16", "H3–H(l) 2.62"], "structure_Å": "N1 0.00 0.00 2.14; H2 0.97 0.18 2.44; H3 -0.43 -0.67 2.80; N4 -0.70 1.28 2.16; H5 -0.43 1.85 2.98; H6 -1.72 1.07 2.19; Mo(s) 0.15 -0.55 -0.08; Mo(s) -0.82 1.99 -0.07; H(l) -0.86 3.87 2.49; H(l) 2.31 1.82 2.03; H(l) -2.86 -1.50 2.26"}, "run_times": ["a search for a fragment's layers with the learned potential PET-MAD (128 atoms): 2,305 s on 16 vCPUs (AMD EPYC).", "anneals by molecular dynamics, and relaxations with a learned potential, and not DFT (88 atoms): 115 s on one shared H100.", "relaxations with a learned potential, and not DFT, 2 runs (88 to 94 atoms): 1 to 2 s each on one shared H100.", "rev-vdW-DF2 relaxation of a slab in our DFT code, 9 runs (88 to 94 atoms): 65 to 247 s each on 16 vCPUs (AMD EPYC, Intel Xeon).", "rev-vdW-DF2 single point on a slab in our DFT code, with a search for lower electronic states, 3 runs (88 to 94 atoms): 36 to 414 s each on 16 vCPUs (AMD EPYC).", "a search for a fragment's poses with the learned potential PET-MAD (70 atoms): 176 s on 16 vCPUs (AMD EPYC).", "a search for a fragment's poses among spectators with the learned potential PET-MAD (94 atoms): 643 s on 16 vCPUs (Intel Xeon).", "r²SCAN+rVV10 single point on a slab in our DFT code, with a search for lower electronic states, 2 runs (88 to 94 atoms): 184 to 230 s each on 16 vCPUs (AMD EPYC).", "optB88-vdW single point on a slab in our DFT code, with a search for lower electronic states, 2 runs (88 to 94 atoms): 41 to 97 s each on 16 vCPUs (AMD EPYC).", "RPBE single point on a slab in our DFT code, with a search for lower electronic states, 2 runs (88 to 94 atoms): 37 to 42 s each on 16 vCPUs (AMD EPYC).", "rev-vdW-DF2 force constants of an adsorbate by finite differences in our DFT code (94 atoms): 3,789 s on 16 vCPUs (Intel Xeon)."]}